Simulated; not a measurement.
{"series": "Core levels after a step on α-cristobalite SiO₂(101) with 4.9 single silanols per nm²: first HfCl₄ binds at O–H and loses Cl as HCl; then H₂O replaces the grafted group's Cl with OH, releasing HCl (three times); and in this step M(NMe₂)₄ binds at the grafted group's O–H and loses NMe₂ as HNMe₂", "what_changes": "the central atom M", "about": "These values are gathered from the members' own records, and the series may have further members that aren't given here. A pair of members is compared in the methods that have both. The methods disagree on it if two put it in opposite orders, each by more than any stated margin, and it's otherwise too close to tell if one is within that margin. Signs are counted likewise. A percentage is null where the mean size is within the margin. Agreement between methods doesn't show that they're right.", "quantities": [{"quantity": "Hf 4f7/2 binding energy from the clean face's vacuum level, in eV", "methods_and_checks": ["Plane-wave PAW DFT in VASP 6.6.1, as the difference of total energies with and without a core hole, corrected on a surface for the hole's periodic images. Each functional takes the same structure, which r²SCAN+rVV10 in our DFT code relaxed, mostly from a learned potential's proposal. Each element's binding energies are tied to one measured line, so the functionals' agreement on their size shows little, and it's their changes between members that test them. The runs have a frozen core, and on our test molecules r²SCAN's 2p shifts of Al, Si, P and S were on average 6 to 7% larger than all-electron PySCF's, by up to 0.6 eV, and some metals' were off by as large a share or more. A small shift whose initial- and final-state parts nearly cancel can be off by a larger one. A member with unlike atoms of an element gives the sort that its note names. Unless the quantity names an element, that atom can be of another element from one member to the next, as the one that binds comes first. Outside metals each face has its own zero, its vacuum level, so a change of binding energy between faces includes that of their potentials, and spectra wouldn't show it as it stands. Members can differ in their site and coverage, and their own records have the known errors."], "members": [{"member": "Hf", "note": "4f7/2 of Hf in C6H21Hf2N3O3, bonded to 3 O, and to 2 O of the surface; its own record has a doubt; its sort is unchecked against measurements. Its energy was slow to settle, probably as electrons drifted into a level that the hole pulls down, so every functional's value may include some or all of that transfer.", "r²SCAN": 22.34, "HSE06": 22.38, "PBEsol": 21.95}, {"member": "Sn", "note": "4f7/2 of Hf in C6H21HfN3O3Sn, bonded to 3 O, and to 2 O of the surface; its own record has a doubt; its sort is unchecked against measurements. Its energy was slow to settle, probably as electrons drifted into a level that the hole pulls down, so every functional's value may include some or all of that transfer.", "r²SCAN": 22.52, "HSE06": 22.6, "PBEsol": 22.14}, {"member": "Zr", "note": "4f7/2 of Hf in C6H21HfN3O3Zr, bonded to 3 O, and to 2 O of the surface; its own record has a doubt; its sort is unchecked against measurements. Its energy was slow to settle, probably as electrons drifted into a level that the hole pulls down, so every functional's value may include some or all of that transfer.", "r²SCAN": 22.28, "HSE06": 22.33, "PBEsol": 21.89}], "agreement": {"margin": 0.1, "all methods": {"on_each_member's_sign": {"agree": 3, "disagree": 0}, "on_each_pair's_order": {"agree": 2, "disagree": 0, "too_close_to_tell": 1}}, "HSE06 against r²SCAN": {"on_each_member's_sign": {"agree": 3, "disagree": 0}, "on_each_pair's_order": {"agree": 2, "disagree": 0, "too_close_to_tell": 1}, "mean_difference": 0.0567, "mean_absolute_difference_as_percent_of_the_mean_size": 0.3, "mean_absolute_difference_in_changes_between_members_as_percent_of_their_mean_size": 16.7}, "PBEsol against r²SCAN": {"on_each_member's_sign": {"agree": 3, "disagree": 0}, "on_each_pair's_order": {"agree": 2, "disagree": 0, "too_close_to_tell": 1}, "mean_difference": -0.387, "mean_absolute_difference_as_percent_of_the_mean_size": 1.7, "mean_absolute_difference_in_changes_between_members_as_percent_of_their_mean_size": 4.2}}}, {"quantity": "O 1s binding energy from the clean face's vacuum level, in eV", "methods_and_checks": ["Plane-wave PAW DFT in VASP 6.6.1, as the difference of total energies with and without a core hole, corrected on a surface for the hole's periodic images. Each functional takes the same structure, which r²SCAN+rVV10 in our DFT code relaxed, mostly from a learned potential's proposal. Each element's binding energies are tied to one measured line, so the functionals' agreement on their size shows little, and it's their changes between members that test them. The runs have a frozen core, and on our test molecules r²SCAN's 2p shifts of Al, Si, P and S were on average 6 to 7% larger than all-electron PySCF's, by up to 0.6 eV, and some metals' were off by as large a share or more. A small shift whose initial- and final-state parts nearly cancel can be off by a larger one. A member with unlike atoms of an element gives the sort that its note names. Unless the quantity names an element, that atom can be of another element from one member to the next, as the one that binds comes first. Outside metals each face has its own zero, its vacuum level, so a change of binding energy between faces includes that of their potentials, and spectra wouldn't show it as it stands. Members can differ in their site and coverage, and their own records have the known errors."], "members": [{"member": "Hf", "note": "1s of O in C6H21Hf2N3O3, bonded to H and 2 Hf; its own record has a doubt; its sort is unchecked against measurements", "r²SCAN": 537.33, "HSE06": 537.34, "PBEsol": 537.28}, {"member": "Sn", "note": "1s of O in C6H21HfN3O3Sn, bonded to H, Hf and Sn; the mean of 1 at 537.20 and 1 at 538.01 in r²SCAN; its sort is unchecked against measurements", "r²SCAN": 537.61, "HSE06": 537.62, "PBEsol": 537.55}, {"member": "Zr", "note": "1s of O in C6H21HfN3O3Zr, bonded to H, Hf and Zr; its sort is unchecked against measurements", "r²SCAN": 537.21, "HSE06": 537.23, "PBEsol": 537.17}], "agreement": {"margin": 0.1, "all methods": {"on_each_member's_sign": {"agree": 3, "disagree": 0}, "on_each_pair's_order": {"agree": 3, "disagree": 0}}, "HSE06 against r²SCAN": {"on_each_member's_sign": {"agree": 3, "disagree": 0}, "on_each_pair's_order": {"agree": 3, "disagree": 0}, "mean_difference": 0.0133, "mean_absolute_difference_as_percent_of_the_mean_size": 0.0, "mean_absolute_difference_in_changes_between_members_as_percent_of_their_mean_size": 2.5}, "PBEsol against r²SCAN": {"on_each_member's_sign": {"agree": 3, "disagree": 0}, "on_each_pair's_order": {"agree": 3, "disagree": 0}, "mean_difference": -0.05, "mean_absolute_difference_as_percent_of_the_mean_size": 0.0, "mean_absolute_difference_in_changes_between_members_as_percent_of_their_mean_size": 5.0}}}, {"quantity": "N 1s binding energy from the clean face's vacuum level, in eV", "methods_and_checks": ["Plane-wave PAW DFT in VASP 6.6.1, as the difference of total energies with and without a core hole, corrected on a surface for the hole's periodic images. Each functional takes the same structure, which r²SCAN+rVV10 in our DFT code relaxed, mostly from a learned potential's proposal. Each element's binding energies are tied to one measured line, so the functionals' agreement on their size shows little, and it's their changes between members that test them. The runs have a frozen core, and on our test molecules r²SCAN's 2p shifts of Al, Si, P and S were on average 6 to 7% larger than all-electron PySCF's, by up to 0.6 eV, and some metals' were off by as large a share or more. A small shift whose initial- and final-state parts nearly cancel can be off by a larger one. A member with unlike atoms of an element gives the sort that its note names. Unless the quantity names an element, that atom can be of another element from one member to the next, as the one that binds comes first. Outside metals each face has its own zero, its vacuum level, so a change of binding energy between faces includes that of their potentials, and spectra wouldn't show it as it stands. Members can differ in their site and coverage, and their own records have the known errors."], "members": [{"member": "Hf", "note": "1s of N in C6H21Hf2N3O3, bonded to 2 C and Hf; its own record has a doubt; its sort is unchecked against measurements", "r²SCAN": 402.62, "HSE06": 402.66, "PBEsol": 402.79}, {"member": "Sn", "note": "1s of N in C6H21HfN3O3Sn, bonded to 2 C and Sn; its sort is unchecked against measurements", "r²SCAN": 403.14, "HSE06": 403.22, "PBEsol": 403.27}, {"member": "Zr", "note": "1s of N in C6H21HfN3O3Zr, bonded to 2 C and Zr; its sort is unchecked against measurements", "r²SCAN": 402.62, "HSE06": 402.67, "PBEsol": 402.79}], "agreement": {"margin": 0.1, "all methods": {"on_each_member's_sign": {"agree": 3, "disagree": 0}, "on_each_pair's_order": {"agree": 2, "disagree": 0, "too_close_to_tell": 1}}, "HSE06 against r²SCAN": {"on_each_member's_sign": {"agree": 3, "disagree": 0}, "on_each_pair's_order": {"agree": 2, "disagree": 0, "too_close_to_tell": 1}, "mean_difference": 0.0567, "mean_absolute_difference_as_percent_of_the_mean_size": 0.0, "mean_absolute_difference_in_changes_between_members_as_percent_of_their_mean_size": 7.7}, "PBEsol against r²SCAN": {"on_each_member's_sign": {"agree": 3, "disagree": 0}, "on_each_pair's_order": {"agree": 2, "disagree": 0, "too_close_to_tell": 1}, "mean_difference": 0.157, "mean_absolute_difference_as_percent_of_the_mean_size": 0.0, "mean_absolute_difference_in_changes_between_members_as_percent_of_their_mean_size": 7.7}}}, {"quantity": "C 1s binding energy from the clean face's vacuum level, in eV", "methods_and_checks": ["Plane-wave PAW DFT in VASP 6.6.1, as the difference of total energies with and without a core hole, corrected on a surface for the hole's periodic images. Each functional takes the same structure, which r²SCAN+rVV10 in our DFT code relaxed, mostly from a learned potential's proposal. Each element's binding energies are tied to one measured line, so the functionals' agreement on their size shows little, and it's their changes between members that test them. The runs have a frozen core, and on our test molecules r²SCAN's 2p shifts of Al, Si, P and S were on average 6 to 7% larger than all-electron PySCF's, by up to 0.6 eV, and some metals' were off by as large a share or more. A small shift whose initial- and final-state parts nearly cancel can be off by a larger one. A member with unlike atoms of an element gives the sort that its note names. Unless the quantity names an element, that atom can be of another element from one member to the next, as the one that binds comes first. Outside metals each face has its own zero, its vacuum level, so a change of binding energy between faces includes that of their potentials, and spectra wouldn't show it as it stands. Members can differ in their site and coverage, and their own records have the known errors."], "members": [{"member": "Hf", "note": "1s of C in C6H21Hf2N3O3, bonded to 3 H and N; its own record has a doubt; its sort is unchecked against measurements", "r²SCAN": 290.5, "HSE06": 290.52, "PBEsol": 290.47}, {"member": "Sn", "note": "1s of C in C6H21HfN3O3Sn, bonded to 3 H and N; its sort is unchecked against measurements", "r²SCAN": 290.7, "HSE06": 290.74, "PBEsol": 290.65}, {"member": "Zr", "note": "1s of C in C6H21HfN3O3Zr, bonded to 3 H and N; its sort is unchecked against measurements", "r²SCAN": 290.54, "HSE06": 290.55, "PBEsol": 290.51}], "agreement": {"margin": 0.1, "all methods": {"on_each_member's_sign": {"agree": 3, "disagree": 0}, "on_each_pair's_order": {"agree": 2, "disagree": 0, "too_close_to_tell": 1}}, "HSE06 against r²SCAN": {"on_each_member's_sign": {"agree": 3, "disagree": 0}, "on_each_pair's_order": {"agree": 2, "disagree": 0, "too_close_to_tell": 1}, "mean_difference": 0.0233, "mean_absolute_difference_as_percent_of_the_mean_size": 0.0, "mean_absolute_difference_in_changes_between_members_as_percent_of_their_mean_size": 15.0}, "PBEsol against r²SCAN": {"on_each_member's_sign": {"agree": 3, "disagree": 0}, "on_each_pair's_order": {"agree": 2, "disagree": 0, "too_close_to_tell": 1}, "mean_difference": -0.0367, "mean_absolute_difference_as_percent_of_the_mean_size": 0.0, "mean_absolute_difference_in_changes_between_members_as_percent_of_their_mean_size": 10.0}}}, {"quantity": "shift from the substrate's own line, of a surface atom that the species has changed, in eV", "methods_and_checks": ["Plane-wave PAW DFT in VASP 6.6.1, as the difference of total energies with and without a core hole, corrected on a surface for the hole's periodic images. Each functional takes the same structure, which r²SCAN+rVV10 in our DFT code relaxed, mostly from a learned potential's proposal. Each element's binding energies are tied to one measured line, so the functionals' agreement on their size shows little, and it's their changes between members that test them. The runs have a frozen core, and on our test molecules r²SCAN's 2p shifts of Al, Si, P and S were on average 6 to 7% larger than all-electron PySCF's, by up to 0.6 eV, and some metals' were off by as large a share or more. A small shift whose initial- and final-state parts nearly cancel can be off by a larger one. A member with unlike atoms of an element gives the sort that its note names. Unless the quantity names an element, that atom can be of another element from one member to the next, as the one that binds comes first. Outside metals each face has its own zero, its vacuum level, so a change of binding energy between faces includes that of their potentials, and spectra wouldn't show it as it stands. Members can differ in their site and coverage, and their own records have the known errors."], "members": [{"member": "Hf", "note": "1s of surface O bonded to Si, and to Hf of the species; the mean of 1 at -1.44 and 1 at -1.13 in r²SCAN; its own record has a doubt; its sort is unchecked against measurements", "r²SCAN": -1.29, "HSE06": -1.27, "PBEsol": -1.23}, {"member": "Sn", "note": "1s of surface O bonded to Si, and to Hf of the species; its sort is unchecked against measurements", "r²SCAN": -1.14, "HSE06": -1.1, "PBEsol": -1.08}, {"member": "Zr", "note": "1s of surface O bonded to Si, and to Hf of the species; the mean of 1 at -1.47 and 1 at -1.17 in r²SCAN; its sort is unchecked against measurements", "r²SCAN": -1.32, "HSE06": -1.31, "PBEsol": -1.27}], "agreement": {"margin": 0.1, "all methods": {"on_each_member's_sign": {"agree": 3, "disagree": 0}, "on_each_pair's_order": {"agree": 2, "disagree": 0, "too_close_to_tell": 1}}, "HSE06 against r²SCAN": {"on_each_member's_sign": {"agree": 3, "disagree": 0}, "on_each_pair's_order": {"agree": 2, "disagree": 0, "too_close_to_tell": 1}, "mean_difference": 0.0233, "mean_absolute_difference_as_percent_of_the_mean_size": 1.9, "mean_absolute_difference_in_changes_between_members_as_percent_of_their_mean_size": 16.7}, "PBEsol against r²SCAN": {"on_each_member's_sign": {"agree": 3, "disagree": 0}, "on_each_pair's_order": {"agree": 2, "disagree": 0, "too_close_to_tell": 1}, "mean_difference": 0.0567, "mean_absolute_difference_as_percent_of_the_mean_size": 4.5, "mean_absolute_difference_in_changes_between_members_as_percent_of_their_mean_size": 5.6}}}]}